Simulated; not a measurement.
{"formula": "Y6ZnSe5", "space_group": "C2/m", "property": "electric field gradients and quadrupole couplings", "method": {"name": "r²SCAN", "program": "dft", "known_error": "In our tests on 74 crystals, 83 quadrupole couplings of various elements lay typically 10% from the measured ones, and within 25% four times in five, though small ones can be far off."}, "notes": ["The gradients are for atoms at rest. Vzz is the tensor's principal value of largest size. A coupling is the size of eQVzz/h, for the isotope's tabulated quadrupole moment Q (Stone, IAEA, INDC(NDS)-0833, 2021). A site's number counts its element's sites in the structure's order."], "caution": "Some of these results are doubtful; see the notes after them.", "values": {"sites": {"Y1": {"Vzz_1e21_V_per_m2": -4.68, "asymmetry": 0.05}, "Y2": {"Vzz_1e21_V_per_m2": -4.8, "asymmetry": 0.03}, "Zn": {"Vzz_1e21_V_per_m2": 0.61, "asymmetry": 0.33, "Vzz_axis": "along b", "isotope": "67Zn", "quadrupole_coupling_size_MHz": 1.79, "highest_NQR_line_MHz": 0.527}, "Se1": {"Vzz_1e21_V_per_m2": 4.48, "asymmetry": 0.5}, "Se2": {"Vzz_1e21_V_per_m2": 1.12, "asymmetry": 0.03}, "Se3": {"Vzz_1e21_V_per_m2": -2.5, "asymmetry": 0.02}}}, "structure": {"cell": {"a": 7.099, "b": 12.286, "c": 7.097, "beta": 109.46}, "sites": [["Y", "4i", 0.2405, 0, 0.7571], ["Y", "8j", 0.2411, 0.1609, 0.2414], ["Zn", "2a", 0, 0, 0], ["Se", "2d", 0, 0.5, 0.5], ["Se", "4g", 0, 0.3343, 0], ["Se", "4h", 0, 0.1717, 0.5]], "relaxed_in": "r²SCAN", "starting_structure": "a calculated one from the Alexandria database"}, "ground_state": {"method": "r²SCAN", "program": "dft", "energy_above_hull_meV_per_atom": 0, "magnetic_order": "none"}, "notes_on_the_results": {"notes": ["At Zn, a coarser mesh of k-points changes the gradient by 11%.", "At Y1, Y2, Se1, Se2 and Se3, a coarser mesh of k-points may change the gradient by up to a quarter, or by 0.04 × 10²¹ V/m² where it is small."]}, "run_times": {"this_property": ["r²SCAN single point with electric field gradients, 2 runs (12 atoms): 16 s (288 k-points) and 26 s (9×9×9 k-mesh) on 16 vCPUs (AMD EPYC)."]}}